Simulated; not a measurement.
{"series": "Ions by the loss of SH from Nb(SH)ₙ, in the gas", "what_changes": "the number of SH ligands, n", "about": "These values are gathered from the members' own records, and the series may have further members that aren't given here. A pair of members is compared in the methods that have both. The methods disagree on it if two put it in opposite orders, each by more than any stated margin, and it's otherwise too close to tell if one is within that margin. Signs are counted likewise. A percentage is null where the mean size is within the margin. Agreement between methods doesn't show that they're right.", "quantities": [{"quantity": "the threshold at 0 K of dissociative attachment, with the electron on what is lost, in eV", "methods_and_checks": ["A threshold is the least energy that an electron has to bring for the parts at rest, with no barrier or resonance calculated, and a negative one means that the step gives out energy. Single points in PySCF, in a triple-zeta basis with diffuse functions (quadruple zeta for CCSD(T)), on ωB97X-D3(BJ) structures, with a shared spin–orbit shift and, unless the value is vertical, zero-point energy. A member may never have been made. Each ion has the lowest form that any start reached. Other isomers weren't searched for, and may lie lower. Thresholds of attachment aren't checked against measurements."], "members": [{"member": "e⁻ + Nb(SH) → Nb + SH⁻", "ωB97M-V": 1.25, "PBE0-D3(BJ)": 1.35, "r²SCAN-D4": 1.34, "B2GP-PLYP-D3(BJ)": 1.46, "CCSD(T)": 1.32}, {"member": "e⁻ + Nb(SH)2 → Nb(SH) + SH⁻", "ωB97M-V": 1.43, "PBE0-D3(BJ)": 1.45, "r²SCAN-D4": 1.43, "B2GP-PLYP-D3(BJ)": 1.6, "CCSD(T)": 1.53}, {"member": "e⁻ + Nb(SH)3 → Nb(SH)2 + SH⁻", "ωB97M-V": 1.24, "PBE0-D3(BJ)": 1.35, "r²SCAN-D4": 1.37, "B2GP-PLYP-D3(BJ)": 1.43, "CCSD(T)": 1.3}, {"member": "e⁻ + Nb(SH)4 → Nb(SH)3 + SH⁻", "ωB97M-V": 1.13, "PBE0-D3(BJ)": 1.29, "r²SCAN-D4": 1.31, "B2GP-PLYP-D3(BJ)": 1.44, "CCSD(T)": 1.24}, {"member": "e⁻ + Nb(SH)5 → Nb(SH)4 + SH⁻", "ωB97M-V": -0.42, "PBE0-D3(BJ)": -0.2, "r²SCAN-D4": -0.15, "B2GP-PLYP-D3(BJ)": 0.03, "CCSD(T)": -0.17}], "agreement": {"margin": 0.05, "all methods": {"on_each_member's_sign": {"agree": 4, "disagree": 0, "too_close_to_tell": 1}, "on_each_pair's_order": {"agree": 7, "disagree": 0, "too_close_to_tell": 3}}, "PBE0-D3(BJ) against ωB97M-V": {"on_each_member's_sign": {"agree": 5, "disagree": 0}, "on_each_pair's_order": {"agree": 9, "disagree": 0, "too_close_to_tell": 1}, "mean_difference": 0.122, "mean_absolute_difference_as_percent_of_the_mean_size": 11.2, "mean_absolute_difference_in_changes_between_members_as_percent_of_their_mean_size": 12.0}, "r²SCAN-D4 against ωB97M-V": {"on_each_member's_sign": {"agree": 5, "disagree": 0}, "on_each_pair's_order": {"agree": 8, "disagree": 0, "too_close_to_tell": 2}, "mean_difference": 0.134, "mean_absolute_difference_as_percent_of_the_mean_size": 12.2, "mean_absolute_difference_in_changes_between_members_as_percent_of_their_mean_size": 16.5}, "B2GP-PLYP-D3(BJ) against ωB97M-V": {"on_each_member's_sign": {"agree": 4, "disagree": 0, "too_close_to_tell": 1}, "on_each_pair's_order": {"agree": 7, "disagree": 0, "too_close_to_tell": 3}, "mean_difference": 0.266, "mean_absolute_difference_as_percent_of_the_mean_size": 24.3, "mean_absolute_difference_in_changes_between_members_as_percent_of_their_mean_size": 17.8}, "CCSD(T) against ωB97M-V": {"on_each_member's_sign": {"agree": 5, "disagree": 0}, "on_each_pair's_order": {"agree": 9, "disagree": 0, "too_close_to_tell": 1}, "mean_difference": 0.118, "mean_absolute_difference_as_percent_of_the_mean_size": 10.8, "mean_absolute_difference_in_changes_between_members_as_percent_of_their_mean_size": 11.0}}}, {"quantity": "the threshold at 0 K of dissociative ionisation, in eV", "methods_and_checks": ["A threshold is the least energy that an electron has to bring for the parts at rest, with no barrier or resonance calculated, and a negative one means that the step gives out energy. Single points in PySCF, in a triple-zeta basis with diffuse functions (quadruple zeta for CCSD(T)), on ωB97X-D3(BJ) structures, with a shared spin–orbit shift and, unless the value is vertical, zero-point energy. A member may never have been made. Each ion has the lowest form that any start reached. Other isomers weren't searched for, and may lie lower. The check that follows covers only the members that are marked as within it. On 16 measured thresholds of dissociative ionisation (of halomethanes, three hydrides and three carbonyls), ωB97M-V is off by a mean of 0.25 eV (2.1%), which passes the limit of 3% that was set beforehand, as do its trends."], "members": [{"member": "e⁻ + Nb(SH) → Nb⁺ + SH + 2 e⁻", "note": "One determinant may give only part of the spin–orbit lowering of the free Nb⁺, so thresholds that produce it may be too high.", "ωB97M-V": 10.1, "PBE0-D3(BJ)": 10.42, "r²SCAN-D4": 10.62, "B2GP-PLYP-D3(BJ)": 10.3, "CCSD(T)": 10.33}, {"member": "e⁻ + Nb(SH)2 → Nb(SH)⁺ + SH + 2 e⁻", "ωB97M-V": 10.6, "PBE0-D3(BJ)": 10.7, "r²SCAN-D4": 10.76, "B2GP-PLYP-D3(BJ)": 10.72, "CCSD(T)": 10.81}, {"member": "e⁻ + Nb(SH)3 → Nb(SH)2⁺ + SH + 2 e⁻", "ωB97M-V": 10.86, "PBE0-D3(BJ)": 10.83, "r²SCAN-D4": 10.8, "B2GP-PLYP-D3(BJ)": 10.8, "CCSD(T)": 10.87}, {"member": "e⁻ + Nb(SH)4 → Nb(SH)3⁺ + SH + 2 e⁻", "ωB97M-V": 10.85, "PBE0-D3(BJ)": 10.85, "r²SCAN-D4": 10.79, "B2GP-PLYP-D3(BJ)": 10.84, "CCSD(T)": 10.85}, {"member": "e⁻ + Nb(SH)5 → Nb(SH)4⁺ + SH + 2 e⁻", "ωB97M-V": 9.28, "PBE0-D3(BJ)": 9.33, "r²SCAN-D4": 9.26, "B2GP-PLYP-D3(BJ)": 9.33, "CCSD(T)": 9.35}], "agreement": {"margin": 0.05, "all methods": {"on_each_member's_sign": {"agree": 5, "disagree": 0}, "on_each_pair's_order": {"agree": 7, "disagree": 0, "too_close_to_tell": 3}}, "PBE0-D3(BJ) against ωB97M-V": {"on_each_member's_sign": {"agree": 5, "disagree": 0}, "on_each_pair's_order": {"agree": 9, "disagree": 0, "too_close_to_tell": 1}, "mean_difference": 0.088, "mean_absolute_difference_as_percent_of_the_mean_size": 1.0, "mean_absolute_difference_in_changes_between_members_as_percent_of_their_mean_size": 20.5}, "r²SCAN-D4 against ωB97M-V": {"on_each_member's_sign": {"agree": 5, "disagree": 0}, "on_each_pair's_order": {"agree": 7, "disagree": 0, "too_close_to_tell": 3}, "mean_difference": 0.108, "mean_absolute_difference_as_percent_of_the_mean_size": 1.6, "mean_absolute_difference_in_changes_between_members_as_percent_of_their_mean_size": 35.3}, "B2GP-PLYP-D3(BJ) against ωB97M-V": {"on_each_member's_sign": {"agree": 5, "disagree": 0}, "on_each_pair's_order": {"agree": 9, "disagree": 0, "too_close_to_tell": 1}, "mean_difference": 0.06, "mean_absolute_difference_as_percent_of_the_mean_size": 0.9, "mean_absolute_difference_in_changes_between_members_as_percent_of_their_mean_size": 16.6}, "CCSD(T) against ωB97M-V": {"on_each_member's_sign": {"agree": 5, "disagree": 0}, "on_each_pair's_order": {"agree": 8, "disagree": 0, "too_close_to_tell": 2}, "mean_difference": 0.104, "mean_absolute_difference_as_percent_of_the_mean_size": 1.0, "mean_absolute_difference_in_changes_between_members_as_percent_of_their_mean_size": 16.9}}}, {"quantity": "the threshold at 0 K of dissociative attachment, with the electron on what remains, in eV", "methods_and_checks": ["A threshold is the least energy that an electron has to bring for the parts at rest, with no barrier or resonance calculated, and a negative one means that the step gives out energy. Single points in PySCF, in a triple-zeta basis with diffuse functions (quadruple zeta for CCSD(T)), on ωB97X-D3(BJ) structures, with a shared spin–orbit shift and, unless the value is vertical, zero-point energy. A member may never have been made. Each ion has the lowest form that any start reached. Other isomers weren't searched for, and may lie lower. Thresholds of attachment aren't checked against measurements."], "members": [{"member": "e⁻ + Nb(SH) → Nb⁻ + SH", "note": "One determinant may give only part of the spin–orbit lowering of the free Nb⁻, so thresholds that produce it may be too high.", "ωB97M-V": 2.81, "PBE0-D3(BJ)": 3.05, "r²SCAN-D4": 3.08, "B2GP-PLYP-D3(BJ)": 2.96, "CCSD(T)": 2.72}, {"member": "e⁻ + Nb(SH)2 → Nb(SH)⁻ + SH", "note": "The methods disagree on the spin of Nb(SH)⁻: the sextet is lower in PBE0-D3(BJ) and r²SCAN-D4, by up to 0.22 eV. The relaxed Nb(SH)⁻ is taken as the quartet in every method. In the reference determinant of CCSD(T), Nb(SH)⁻ is a mixture of spins (⟨S²⟩ is 4.10, against 3.75 for a pure quartet), which makes CCSD(T) and B2GP-PLYP-D3(BJ) less sure.", "ωB97M-V": 2.77, "PBE0-D3(BJ)": 2.91, "r²SCAN-D4": 2.95, "B2GP-PLYP-D3(BJ)": 2.94, "CCSD(T)": 2.73}, {"member": "e⁻ + Nb(SH)3 → Nb(SH)2⁻ + SH", "note": "The triplet of Nb(SH)2⁻ lies too close to its quintet to be sure of its spin.", "ωB97M-V": 2.07, "PBE0-D3(BJ)": 2.05, "r²SCAN-D4": 2.11, "B2GP-PLYP-D3(BJ)": 2.22, "CCSD(T)": 2.1}, {"member": "e⁻ + Nb(SH)4 → Nb(SH)3⁻ (rearranged) + SH", "note": "Nb(SH)3⁻ has 1 stretched or broken S–H bond (3.14 Å) and 1 new Nb–H contact at a bonding distance (1.78 Å). So this value isn't comparable with an intact ion's.", "ωB97M-V": 0.28, "PBE0-D3(BJ)": 0.47, "r²SCAN-D4": 0.41, "B2GP-PLYP-D3(BJ)": 0.33, "CCSD(T)": 0.17}, {"member": "e⁻ + Nb(SH)5 → Nb(SH)4⁻ + SH", "note": "ωB97M-V is 0.37 eV from CCSD(T) for this value, so the main value is unsure. CCSD(T) is unsure, since its triples move it by 0.74 eV for this value. Its own record has more doubts.", "ωB97M-V": -0.13, "PBE0-D3(BJ)": 0.18, "r²SCAN-D4": 0.33, "B2GP-PLYP-D3(BJ)": 0.52, "CCSD(T)": 0.24}], "agreement": {"margin": 0.05, "all methods": {"on_each_member's_sign": {"agree": 4, "disagree": 1}, "on_each_pair's_order": {"agree": 8, "disagree": 1, "too_close_to_tell": 1}}, "PBE0-D3(BJ) against ωB97M-V": {"on_each_member's_sign": {"agree": 4, "disagree": 1}, "on_each_pair's_order": {"agree": 9, "disagree": 0, "too_close_to_tell": 1}, "mean_difference": 0.172, "mean_absolute_difference_as_percent_of_the_mean_size": 11.2, "mean_absolute_difference_in_changes_between_members_as_percent_of_their_mean_size": 9.1}, "r²SCAN-D4 against ωB97M-V": {"on_each_member's_sign": {"agree": 4, "disagree": 1}, "on_each_pair's_order": {"agree": 9, "disagree": 0, "too_close_to_tell": 1}, "mean_difference": 0.216, "mean_absolute_difference_as_percent_of_the_mean_size": 13.4, "mean_absolute_difference_in_changes_between_members_as_percent_of_their_mean_size": 11.7}, "B2GP-PLYP-D3(BJ) against ωB97M-V": {"on_each_member's_sign": {"agree": 4, "disagree": 1}, "on_each_pair's_order": {"agree": 8, "disagree": 1, "too_close_to_tell": 1}, "mean_difference": 0.234, "mean_absolute_difference_as_percent_of_the_mean_size": 14.5, "mean_absolute_difference_in_changes_between_members_as_percent_of_their_mean_size": 14.6}, "CCSD(T) against ωB97M-V": {"on_each_member's_sign": {"agree": 4, "disagree": 1}, "on_each_pair's_order": {"agree": 8, "disagree": 1, "too_close_to_tell": 1}, "mean_difference": 0.032, "mean_absolute_difference_as_percent_of_the_mean_size": 7.9, "mean_absolute_difference_in_changes_between_members_as_percent_of_their_mean_size": 12.9}}}]}